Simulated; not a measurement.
{"formula": "Mg3Zr2Ti2", "space_group": "Cmmm", "property": "magnetic ground state among collinear orders", "method": {"name": "r²SCAN", "program": "dft", "known_error": "On metals with no moment on V to Ni or in an f shell in our tests, it told rightly whether a magnet has a net moment or is an antiferromagnet in 4 of 7, gave moments to 7 of 18 that have no magnetic order, and made weak magnets' moments several times too large. Its competing phases and elements may have used any of our builds. Put on one zero, their energies agreed within 0.13 meV per atom in nine of ten, but about one magnetic run in fifty ended in another state."}, "structure": {"cell": {"a": 3.007, "b": 33.489, "c": 2.978}, "sites": [["Mg", "2a", 0, 0, 0], ["Mg", "4j", 0, 0.4277, 0.5], ["Zr", "4i", 0, 0.1487, 0], ["Ti", "4j", 0, 0.289, 0.5]], "relaxed_in": "r²SCAN", "starting_structure": "a calculated one from the Alexandria database"}, "values": {"magnetic_order": "none", "kind_of_order_is_decided_in_this_method": true, "net_moment_μB_per_formula_unit": 0.0}, "ground_state": {"method": "r²SCAN", "program": "dft", "energy_above_hull_meV_per_atom": 108}, "notes_on_the_results": {"notes": ["No lower state came from starting with parallel or opposed spins. The first, coarse run had moments, which died in the relaxation."]}}